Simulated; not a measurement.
{"formula": "TcBr4", "space_group": "Pbca", "property": "a calculation that gave no result", "of": {"calculation": "magnetocrystalline anisotropy", "settings": {"functional": "r2SCAN", "self-consistent": false}}, "method": {"name": "magnetocrystalline anisotropy, for the crystal as relaxed in r²SCAN+rVV10", "program": "dft"}, "notes": ["The remaining notes are on the crystal's structure and ground state.", "Without a U, the gap in r²SCAN+rVV10 of a compound with moments on an open d shell can be several times too narrow.", "r²SCAN+rVV10 can choose the wrong magnetic order, or give one to a crystal that really has none."], "structure": {"cell": {"a": 6.346, "b": 12.217, "c": 14.816}, "sites": [["Tc", "8c", 0.0947, 0.1295, 0.1787], ["Br", "8c", 0.0567, 0.7496, 0.9315], ["Br", "8c", 0.0776, 0.7466, 0.1915], ["Br", "8c", 0.2329, 0.5122, 0.309], ["Br", "8c", 0.2461, 0.0081, 0.0687]], "relaxed_in": "r²SCAN+rVV10", "starting_structure": "a measured one from the Crystallography Open Database"}, "ground_state": {"method": "r²SCAN+rVV10", "program": "dft", "energy_above_hull_meV_per_atom": 0, "magnetic_order": "antiferromagnetic"}, "notes_on_the_results": {"notes": ["The anisotropy is not settled, since the spins' response to spin–orbit coupling comes out unstable. An unstable response may be the method's fault, or the calculated collinear order may be no minimum."]}, "run_times": {"this_calculation": ["r²SCAN single point with force-theorem magnetic anisotropy, stopped by an error, 2 runs (80 atoms, 4 k-points, spin-polarised): 45 to 49 min each on 16 vCPUs (Intel Xeon).", "r²SCAN single point with force-theorem magnetic anisotropy, stopped by an error (80 atoms, 4 k-points, spin-polarised): 21 min on 32 vCPUs (AMD EPYC).", "Together these used 36 vCPU-hours."]}}